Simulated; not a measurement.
{"material": "amorphous As₃₇Se₄₆Te₁₇", "nominal_atomic_percent": {"As": 37.0, "Se": 46.0, "Te": 17.0}, "how_its_cells_were_made": "A learned potential (a NEP) cooled 6 melts of about 100 atoms (starting temperature 1200 K) at 0.7 K/ps, under 0.3 GPa, and another, PET-MAD, annealed them. VASP, in r²SCAN+rVV10 without spin, then relaxed each glass's atoms and volume at 0 K. The melts were cooled under a load, which was chosen to bring six trial glasses near their measured densities. So fast a quench leaves more disorder than a real glass has, and the composition may really crystallise or unmix.", "cell": "Number 3 of 6. One cell's values scatter about the glass's.", "atoms_in_the_cell": {"As": 36, "Se": 45, "Te": 17}, "structure": {"method": "A learned potential's quench, last relaxed in r²SCAN+rVV10 by our DFT code.", "cubic_cell_side_angstrom": 14.382, "positions_angstrom": {"As": [[12.51, 5.48, 5.07], [9.78, 8.87, 2.1], [1.89, 7.14, 9.48], [0.91, 6.85, 12.92], [4.29, 8.49, 13.11], [9.58, 7.6, 12.95], [12.52, 8.42, 11.5], [2.18, 13.1, 4.55], [7.29, 5.17, 10.46], [0.77, 7.48, 4.54], [8.77, 13.66, 1.65], [2.31, 2.16, 7.92], [12.19, 13.12, 4.56], [1.17, 5.41, 3.27], [5.61, 11.94, 12.86], [13.77, 13.86, 8.07], [5.93, 3.73, 1.94], [8.78, 5.92, 4.12], [5.53, 12.87, 5.58], [13.92, 1.47, 11.42], [9.54, 12.08, 14.27], [3.28, 4.12, 9.23], [0.1, 10.54, 9.7], [1.59, 10.02, 2.7], [0.22, 1.6, 3.05], [9.4, 7.33, 8.1], [10.29, 0.34, 12.57], [1.75, 3.68, 12.78], [3.11, 2.81, 4.32], [5.88, 12.48, 9.26], [5.84, 5.35, 13.57], [12.83, 13.77, 0.26], [5.93, 0.89, 14.14], [9.24, 12.44, 5.88], [8.91, 14.2, 9.31], [4.88, 7.37, 8.08]], "Se": [[2.73, 7.22, 0.08], [1.8, 9.22, 10.72], [2.62, 7.86, 7.31], [4.05, 1.73, 6.28], [8.2, 0.7, 11.46], [0.49, 3.57, 10.66], [8.23, 11.9, 9.55], [14.06, 8.55, 2.66], [5.07, 4.94, 7.81], [10.65, 11.03, 4.57], [8.33, 10.1, 0.57], [2.91, 8.49, 4.02], [4.69, 11.05, 10.78], [6.37, 13.49, 1.29], [0.09, 4.89, 14.09], [11.23, 6.36, 11.65], [8.06, 4.71, 12.78], [10.95, 9.15, 8.63], [0.6, 11.35, 4.48], [1.03, 1.46, 13.37], [4.3, 2.14, 1.1], [4.18, 11.84, 3.88], [12.38, 12.31, 6.84], [7.8, 7.85, 3.08], [10.19, 0.1, 4.93], [6.13, 7.6, 0.03], [1.58, 4.31, 5.4], [4.63, 4.62, 3.76], [5.03, 11.26, 7.37], [14.24, 0.72, 5.17], [7.87, 7.47, 10.0], [0.36, 12.44, 0.97], [10.79, 7.12, 4.69], [4.11, 10.62, 14.25], [6.11, 7.67, 6.03], [13.23, 4.96, 2.82], [10.7, 9.69, 12.39], [11.6, 11.87, 1.13], [9.45, 1.19, 0.32], [13.7, 8.47, 13.63], [5.12, 5.91, 11.3], [7.39, 11.93, 4.4], [4.27, 13.98, 12.91], [10.68, 7.07, 0.72], [12.52, 1.03, 2.0]], "Te": [[8.15, 2.96, 6.97], [13.86, 6.38, 8.77], [11.67, 2.59, 12.22], [12.17, 13.02, 10.09], [1.5, 12.32, 8.25], [12.96, 8.46, 7.2], [3.11, 0.45, 9.75], [12.17, 2.68, 7.78], [2.0, 14.05, 1.98], [14.03, 12.02, 11.81], [4.56, 2.58, 10.94], [6.79, 0.73, 8.0], [8.0, 9.15, 6.86], [9.43, 4.42, 2.05], [9.75, 3.37, 9.13], [7.83, 2.4, 3.2], [11.22, 3.23, 5.31]]}}, "density": {"method": "The volume that VASP's r²SCAN+rVV10 gave after the learned potential's quench.", "known_error": "It was about 4% under the measured density in 32 chalcogenide glasses and films.", "g_per_cm3": 4.7}, "thermal_conductivity": {"method": "Calculated by the harmonic theory of Allen and Feldman, in r²SCAN+rVV10 without spin, by our plane-wave PAW DFT code. That relaxed the cell's atoms again at its volume, to 0.003 eV/Å, and found its force constants by perturbation theory, at 300 eV and Γ. They were interpolated to 4×4×4 wavevectors, with the long-ranged forces of the Born charges. A mode's diffusivity sums its couplings to the others by the heat flux, and we gave that sum's delta function a Gaussian's standard deviation of 0.35 meV, which is four spacings of the lower half of the modes. The modes have Bose–Einstein statistics, and the structure is frozen at every temperature. Anharmonicity, the long free paths of sound waves, any electrons' heat and a film's interfaces are left out.", "known_error": "It usually reads low, and it failed its check on changes. For about 35 chalcogenide glasses and films at room temperature, it gave a median of about 0.75 of the measured value, and 0.6 to 1.15 for eight in ten. Most bulk selenides read about 0.7, as did Ge₂Sb₂Te₅, the best-measured film, while one laboratory's films and two Te-rich glasses mostly read high. It followed the changes among bulk Ge–Ga–Se glasses, but among like tellurides it did worse than assuming none. Other temperatures are unchecked, and many such glasses soften or crystallise below 600 K.", "at_300_k_w_per_m_k": 0.149, "along_x_y_and_z_at_300_k_w_per_m_k": [0.172, 0.144, 0.131], "by_temperature_w_per_m_k": {"100 K": 0.136, "150 K": 0.143, "200 K": 0.147, "250 K": 0.148, "300 K": 0.149, "400 K": 0.15, "500 K": 0.151, "600 K": 0.151}}, "dielectric_response": {"method": "Perturbation theory in r²SCAN+rVV10 by our DFT code, on one shifted k-point, with the ions' part from the harmonic modes at Γ. One soft mode can dominate that part in a cell.", "known_error": "These weren't checked against measurements, and defect levels in a quenched cell's gap can inflate them. In 99 chalcogenide cells the electronic constant was a median 6% above that of a method in VASP, and the static one 9%.", "electronic_dielectric_constant": 9.41, "static_dielectric_constant": 15.8, "mean_born_charges_e": {"As": 1.7, "Se": -1.29, "Te": -0.17}}, "run_times": ["r²SCAN+rVV10 relaxation, perturbation theory with a field and Allen–Feldman sums in our DFT code (98 atoms): 1,117 s on 16 vCPUs (AMD EPYC)."]}